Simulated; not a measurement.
{"formula": "Ag3CrO6", "space_group": "Cmc2_1", "property": "Bader charges", "method": {"name": "r²SCAN, with Bader's analysis of the density", "program": "our DFT code", "known_error": "In our tests on over 100 crystals, our DFT code's and VASP's mean charges of an element differed by 0.01 e in the median, and by about 0.3 e at most, in perchlorates, where our DFT code's match a calculation with all the electrons."}, "notes": ["Sites are numbered by element in the order of the structure's list, and are given only where an element's atoms differ by 0.05 e or more.", "A Bader charge is not an oxidation state: in a salt it's usually smaller, and in an alloy it also counts how the atoms share the space.", "Our own script averages the atoms' charges, and gives any maximum of the density on a bond between two like atoms of a non-metal or metalloid to those atoms.", "Electrons between the atoms, as in an electride, count as an atom's unless the density has a maximum there.", "The remaining notes are on the crystal's structure and ground state.", "Without a U, r²SCAN can turn an insulating oxide or halide with moments into a metal.", "r²SCAN can give a metal moments that are too large, or that the real one lacks, and can choose the wrong order."], "caution": "The crystal's structure or ground state is in some doubt; see the notes after the results.", "structure": {"cell": {"a": 8.922, "b": 10.504, "c": 5.876}, "sites": [["Ag", "4a", 0, 0.0161, 0], ["Ag", "8b", 0.1913, 0.3707, 0.1017], ["Cr", "4a", 0, 0.3328, 0.639], ["O", "4a", 0, 0.2785, 0.9087], ["O", "4a", 0, 0.491, 0.6435], ["O", "8b", 0.1504, 0.2821, 0.5054], ["O", "8b", 0.1522, 0.0033, 0.2503]], "relaxed_in": "r²SCAN", "starting_structure": "a calculated one from the Alexandria database"}, "values": {"mean_charges_e": {"Ag": 1.05, "Cr": 2.14, "O": -0.88}, "charges_of_unlike_sites_e": {"Ag1": 1.19, "Ag2": 0.98, "O1": -0.93, "O2": -0.9, "O3": -0.88, "O4": -0.85}, "mean_basin_volumes_Å3": {"Ag": 16.3, "Cr": 7.1, "O": 13.6}}, "ground_state": {"method": "r²SCAN", "program": "our DFT code", "energy_above_hull_meV_per_atom": 74, "magnetic_order": "ferromagnetic"}, "notes_on_the_results": {"notes": ["The remaining notes are on the crystal's structure and ground state.", "The crystal's relaxation moved far from the starting structure."]}, "run_times": {"this_property": ["Our DFT code, r²SCAN single point with Bader charges (20 atoms, 336 k-points, spin-polarised): 75 s on 16 vCPUs (AMD EPYC)."]}}